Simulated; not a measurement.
{"formula": "BaCaSi", "space_group": "P4/nmm", "property": "spin–orbit splittings at the band edges", "method": {"name": "r²SCAN with spin–orbit coupling", "program": "dft", "known_error": "In our tests on 11 semiconductors with no atom heavier than tellurium, r²SCAN's split-off energies were typically 5% under the measured ones (in Carrier and Wei, arXiv:cond-mat/0403409), while its gaps are usually too narrow, and its spin splittings have had only one test against measurement (Sakano et al., arXiv:1205.3005)."}, "notes": ["The bands, and so the gap, were made self-consistent with spin–orbit coupling, with no atom moved.", "The crystal has an inversion, which with time reversal keeps every level twofold, so no band's spins are split."], "caution": "The crystal's structure or ground state is in some doubt; see the notes after the results.", "structure": {"origin_choice": 2, "cell": {"a": 5.058, "c": 7.921}, "sites": [["Ba", "2c", 0.25, 0.25, 0.3632], ["Ca", "2a", 0.75, 0.25, 0], ["Si", "2c", 0.25, 0.25, 0.7825]], "relaxed_in": "r²SCAN", "starting_structure": "a calculated one from the Alexandria database"}, "values": {"r²SCAN_gap_without_the_coupling_eV": 0.21, "r²SCAN_gap_with_the_coupling_eV": 0.19, "valence_top_at": "Γ", "conduction_bottom_at": "Γ", "valence_spin_splitting_meV": 0, "valence_spin_splitting_coefficient_α_eV_Å": 0, "conduction_spin_splitting_meV": 0, "conduction_spin_splitting_coefficient_α_eV_Å": 0}, "ground_state": {"method": "r²SCAN", "program": "dft", "energy_above_hull_meV_per_atom": 0, "magnetic_order": "none"}, "notes_on_the_results": {"notes": ["Without the coupling, neither edge is a threefold level that lies clear of the other bands, so no split-off energy is given.", "The remaining notes are on the crystal's structure and ground state.", "In r²SCAN, a gap as narrow as this crystal's is often half the real one, or less."]}, "run_times": {"this_property": ["r²SCAN+SOC single point with band energies (6 atoms, 72 k-points, with a search for the band edges over many further k-points): 11 s on 16 vCPUs (AMD EPYC)."]}}